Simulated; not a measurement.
{"formula": "Mg4MnRh5", "space_group": "P4/mmm", "property": "magnetic ground state among collinear orders", "method": {"name": "r²SCAN", "program": "dft", "known_error": "On metals of V to Ni other than oxides and halides in our tests, it told rightly whether a magnet has a net moment or is an antiferromagnet in 82 of 96, made strong magnets' net moments 14% too large on average, and gave moments to 13 of 22 that have no magnetic order. Its competing phases and elements may have used any of our builds. Put on one zero, their energies agreed within 0.13 meV per atom in nine of ten, but about one magnetic run in fifty ended in another state."}, "notes": ["The moments are spins alone, and a site's is that within a sphere whose radius is about 0.4 of its atom's shortest bond.", "A label such as Rh2 counts that element's sites, in the structure's order.", "Plain r²SCAN's moments in the antiferromagnetic metals that we tested were about right where the measured ones are large, but 1 to 2 μB too high where those are about 2 μB or less. Plain r²SCAN also gives moments, small or large, to many metals that have no magnetic order."], "caution": "Some of these results are doubtful; see the notes after them.", "values": {"magnetic_order": "antiferromagnetic", "kind_of_order_is_decided_in_this_method": true, "net_moment_μB_per_formula_unit": 0.0, "site_moments_μB": {"Mn": [3.79, -3.79], "Rh2": [0.17, -0.17]}, "list_of_orders": [{"order": "the ground state's order (spins opposed in half of the Mn–Mn pairs at 3.08 Å, half at 4.35 Å and none at 15.38 Å)", "energy_meV_per_magnetic_atom": -100}, {"order": "spins opposed in all of the Mn–Mn pairs at 3.08 Å, none at 4.35 Å and all at 15.38 Å", "energy_meV_per_magnetic_atom": -12.9}, {"order": "spins opposed in half of the Mn–Mn pairs at 3.08 Å, all at 4.35 Å and none at 15.38 Å", "energy_meV_per_magnetic_atom": -9.2}, {"order": "spins opposed in half of the Mn–Mn pairs at 3.08 Å, all at 4.35 Å and all at 15.38 Å", "energy_meV_per_magnetic_atom": -8.6}, {"order": "parallel spins", "energy_meV_per_magnetic_atom": 0}]}, "structure": {"cell": {"a": 3.073, "c": 15.414}, "sites": [["Mg", "2g", 0, 0, 0.1988], ["Mg", "2g", 0, 0, 0.3994], ["Mn", "1a", 0, 0, 0], ["Rh", "1d", 0.5, 0.5, 0.5], ["Rh", "2h", 0.5, 0.5, 0.0948], ["Rh", "2h", 0.5, 0.5, 0.2986]], "relaxed_in": "r²SCAN", "starting_structure": "a calculated one from the Alexandria database"}, "ground_state": {"method": "r²SCAN", "program": "dft", "energy_above_hull_meV_per_atom": 6}, "notes_on_the_results": {"notes": ["By their coarse meshes of k-points, the list's energies can be several meV off.", "Spins are opposed in half of the Mn–Mn pairs at 3.07 Å and in half at 4.35 Å. The spins form (110) layers 2.2 Å apart, two up and two down.", "This is the lowest state found from seven collinear starts. The list's distances and energies, per Mn, are from rougher runs with fewer k-points, on the structure relaxed from parallel spins. With the two compared states relaxed and with the full k-points, this state lies 104 meV per Mn below parallel spins. The list leaves out further states, from −6.1 up.", "In its magnetic order, a distortion shifts atoms by up to 0.02 Å, which is averaged out in the structure that is given."]}}